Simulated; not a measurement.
{"material": "GaSe on TeO₂", "family": "stacked monolayers of unlike semiconductors", "design": {"first": "TeO2", "second": "GaSe"}, "what": "The band offsets of one monolayer on another. The barrier for an electron is the second sheet's conduction edge less the first's, and for a hole the first's valence edge less the second's. Where a sheet's two faces are of different elements, the one named last faces the other sheet. A polar sheet's free structure may be given either way up. No sheet's stability was tested. Structures are Cartesian, in Å.", "method": "Each free sheet is relaxed in r²SCAN+rVV10 within its structure type, after a rough relaxation in PBEsol. Its band edges against the vacuum are HSE06's, with r²SCAN's shift by spin–orbit coupling. A slightly strained common cell, relaxed in r²SCAN+rVV10, adds the dipole that joining makes. It stands for a twisted or incommensurate stack, on which the spacing and binding depend. The sheets' mixing of states and screening of each other are left out, as are excitons, and an alloy is one ordered cell. All is in VASP, without spin polarisation.", "check_against_measurements": {"summary": "No barrier for electrons was scored against a measurement in this family. Five between dichalcogenides of Mo, W or Pt were missed by 0.07 eV on average (Baranowski 2017, Li 2021, Catanzaro 2023, Zhao 2024, Zhang 2025). The one that was found for another sheet, from MoS₂ into BN, is converted from two measurements for holes that disagree (Xing 2020, Huberich 2026), and the calculation is 1.3 eV under their mean. The barrier for holes failed its check, mostly through doubtful measurements that it missed by up to 2.8 eV, as from WSe₂ into SnS₂ (Zribi 2019). It was 0.4 to 0.5 eV too small into BN from three dichalcogenides (Ulstrup 2019, Sushko 2020, Magorrian 2022), and 0.4 too large from MoSe₂ into PbI₂ (Xiao 2020). From WS₂ into GaS it is 0.97 eV, against 0.58 for stoichiometric GaS and 0.92 for a sulphur-poor film (Lu 2021). The least change below is a guess from those misses. No binding energy was checked.", "properties": {"barrier for electrons": {"bar": "unchecked", "least_change_taken_as_resolved": "0.6 eV"}}, "failed": {"barrier for holes": "an error in a change of 1.12 eV, against a bar of 0.35 and 1.07 for predicting no change, mostly through three doubtful measurements among nine"}}, "caution": "Some of these results are doubtful; see the notes after them.", "first": {"name": "TeO2", "formula": "TeO2", "structure_type": "as in tellurite", "edges_against_the_facing_vacuum_eV": {"r2SCAN": {"valence": -6.157, "conduction": -3.107}, "HSE06": {"valence": -6.6, "conduction": -2.851}, "HSE06_with_spin_orbit_shift": {"valence": -6.601, "conduction": -2.936}}, "edges_in_this_cell's_zone": ["Γ", "Γ"], "gap_eV": 3.665, "least_direct_gap_eV": 3.665, "vacuum_rise_from_far_to_facing_side_eV": -0.0, "before_relaxing": {"symbols": ["Te", "Te", "O", "O", "O", "O", "O", "O", "Te", "Te", "O", "O"], "cell": [[5.464, 0.0, 0.0], [0.0, 5.607, 0.0], [0.0, 0.0, 18.18818]], "positions": [[5.324668, 4.923507, 10.516627], [0.139332, 0.683493, 7.671553], [4.715432, 4.608954, 8.769145], [4.250992, 3.285702, 11.18818], [0.748568, 0.998046, 9.419035], [3.945008, 0.482202, 11.18818], [1.518992, 5.124798, 7.0], [1.213008, 2.321298, 7.0], [2.871332, 2.120007, 10.516627], [2.592668, 3.486993, 7.671553], [1.983432, 3.801546, 9.419035], [3.480568, 1.805454, 8.769145]]}, "relaxed": {"symbols": ["Te", "Te", "O", "O", "O", "O", "O", "O", "Te", "Te", "O", "O"], "cell": [[5.192909, 0.0, 0.0], [0.0, 5.571095, 0.0], [0.0, 0.0, 17.974703]], "positions": [[5.083525, 4.874988, 10.424034], [0.109384, 0.696107, 7.550669], [4.474066, 4.613458, 8.643875], [4.180796, 3.175455, 10.974703], [0.718843, 0.957636, 9.330829], [3.608567, 0.389907, 10.974703], [1.584341, 5.181187, 7.0], [1.012113, 2.39564, 7.0], [2.705839, 2.08944, 10.424034], [2.48707, 3.481654, 7.550669], [1.877612, 3.743184, 9.330829], [3.315297, 1.827911, 8.643875]]}}, "second": {"name": "GaSe", "formula": "GaSe", "structure_type": "like GaSe, with pairs of bonded cations", "edges_against_the_facing_vacuum_eV": {"r2SCAN": {"valence": -6.069, "conduction": -3.491}, "HSE06": {"valence": -6.356, "conduction": -3.353}, "HSE06_with_spin_orbit_shift": {"valence": -6.333, "conduction": -3.35}}, "edges_in_this_cell's_zone": ["0.28 Å⁻¹ from Γ", "Γ"], "gap_eV": 2.983, "least_direct_gap_eV": 3.05, "vacuum_rise_from_far_to_facing_side_eV": 0.0, "before_relaxing": {"symbols": ["Se", "Ga", "Ga", "Se"], "cell": [[3.7268, 0.0, 0.0], [-1.8634, 3.227503, 0.0], [0.0, 0.0, 18.655148]], "positions": [[0.0, 2.151669, 7.0], [0.0, 0.0, 8.107574], [0.0, 0.0, 10.547574], [0.0, 2.151669, 11.655148]]}, "relaxed": {"symbols": ["Se", "Ga", "Ga", "Se"], "cell": [[3.751026, 0.0, 0.0], [-1.875513, 3.248484, 0.0], [0.0, 0.0, 18.760122]], "positions": [[-0.0, 2.165656, 7.0], [-0.0, 0.0, 8.164081], [-0.0, 0.0, 10.596041], [-0.0, 2.165656, 11.760122]]}}, "alignment": "type I, with both carriers lowest in GaSe", "barriers_from_first_into_second_eV": {"electron": -0.386, "hole": -0.297}, "stack": {"principal_strains": [[0.0235, -0.0169], [0.0178, -0.022]], "spacing_A": 3.182, "rigid_binding_meV_per_A2": 13.48, "rise_of_second_sheet_by_the_dipole_eV": 0.029, "before_relaxing": {"symbols": ["Te", "Te", "O", "O", "O", "O", "O", "O", "Te", "Te", "O", "O", "Te", "Te", "O", "O", "O", "O", "O", "O", "Te", "Te", "O", "O", "Te", "Te", "O", "O", "O", "O", "O", "O", "Te", "Te", "O", "O", "Te", "Te", "O", "O", "O", "O", "O", "O", "Te", "Te", "O", "O", "Te", "Te", "O", "O", "O", "O", "O", "O", "Te", "Te", "O", "O", "Se", "Ga", "Ga", "Se", "Se", "Ga", "Ga", "Se", "Se", "Ga", "Ga", "Se", "Se", "Ga", "Ga", "Se", "Se", "Ga", "Ga", "Se", "Se", "Ga", "Ga", "Se", "Se", "Ga", "Ga", "Se", "Se", "Ga", "Ga", "Se", "Se", "Ga", "Ga", "Se", "Se", "Ga", "Ga", "Se", "Se", "Ga", "Ga", "Se", "Se", "Ga", "Ga", "Se"], "cell": [[7.559239, 0.0, 0.0], [3.10647, 19.255003, 0.0], [0.0, 0.0, 25.722825]], "positions": [[6.877673, 8.264301, 10.424034], [7.433026, 14.841703, 7.550669], [7.121712, 8.89705, 8.643875], [6.317223, 10.108551, 10.974703], [7.188986, 14.208955, 9.330829], [4.761755, 12.45841, 10.974703], [1.989705, 10.647596, 7.0], [7.993476, 12.997453, 7.0], [6.589486, 11.953066, 10.424034], [7.721212, 11.152939, 7.550669], [8.332752, 11.424124, 9.330829], [5.977947, 11.68188, 8.643875], [3.232684, 4.4133, 10.424034], [3.788036, 10.990703, 7.550669], [3.476722, 5.04605, 8.643875], [2.672233, 6.25755, 10.974703], [3.543997, 10.357954, 9.330829], [8.676004, 8.607409, 10.974703], [5.903955, 6.796595, 7.0], [4.348487, 9.146453, 7.0], [2.944496, 8.102065, 10.424034], [4.076223, 7.301938, 7.550669], [4.687762, 7.573124, 9.330829], [2.332957, 7.830879, 8.643875], [7.146933, 0.5623, 10.424034], [7.702285, 7.139702, 7.550669], [7.390972, 1.195049, 8.643875], [6.586482, 2.406549, 10.974703], [7.458246, 6.506953, 9.330829], [5.031014, 4.756408, 10.974703], [2.258965, 2.945594, 7.0], [8.262736, 5.295452, 7.0], [6.858746, 4.251064, 10.424034], [7.990472, 3.450938, 7.550669], [1.042773, 3.722123, 9.330829], [6.247207, 3.979878, 8.643875], [6.608413, 15.966302, 10.424034], [4.057296, 3.288701, 7.550669], [6.852452, 16.599052, 8.643875], [6.047963, 17.810552, 10.974703], [3.813256, 2.655952, 9.330829], [1.386025, 0.905408, 10.974703], [9.279684, 18.349597, 7.0], [4.617746, 1.444451, 7.0], [3.213756, 0.400064, 10.424034], [7.451953, 18.85494, 7.550669], [8.063492, 19.126126, 9.330829], [2.602217, 0.128878, 8.643875], [2.963424, 12.115302, 10.424034], [3.518776, 18.692704, 7.550669], [3.207462, 12.748051, 8.643875], [2.402973, 13.959551, 10.974703], [3.274737, 18.059955, 9.330829], [8.406744, 16.30941, 10.974703], [5.634695, 14.498597, 7.0], [4.079227, 16.848454, 7.0], [2.675236, 15.804066, 10.424034], [3.806963, 15.00394, 7.550669], [4.418503, 15.275125, 9.330829], [9.622936, 15.532881, 8.643875], [7.345678, 15.146114, 18.722825], [5.418471, 16.215836, 17.558744], [5.418471, 16.215836, 15.126784], [7.345678, 15.146114, 13.962703], [3.566059, 15.146114, 18.722825], [9.198091, 16.215836, 17.558744], [9.198091, 16.215836, 15.126784], [3.566059, 15.146114, 13.962703], [5.56806, 11.936947, 18.722825], [3.640853, 13.006669, 17.558744], [3.640853, 13.006669, 15.126784], [5.56806, 11.936947, 13.962703], [9.34768, 11.936947, 18.722825], [7.420473, 13.006669, 17.558744], [7.420473, 13.006669, 15.126784], [9.34768, 11.936947, 13.962703], [3.790442, 8.727779, 18.722825], [1.863235, 9.797502, 17.558744], [1.863235, 9.797502, 15.126784], [3.790442, 8.727779, 13.962703], [7.570062, 8.727779, 18.722825], [5.642855, 9.797502, 17.558744], [5.642855, 9.797502, 15.126784], [7.570062, 8.727779, 13.962703], [5.792443, 5.518612, 18.722825], [3.865236, 6.588334, 17.558744], [3.865236, 6.588334, 15.126784], [5.792443, 5.518612, 13.962703], [2.012824, 5.518612, 18.722825], [7.644856, 6.588334, 17.558744], [7.644856, 6.588334, 15.126784], [2.012824, 5.518612, 13.962703], [4.014825, 2.309445, 18.722825], [2.087618, 3.379167, 17.558744], [2.087618, 3.379167, 15.126784], [4.014825, 2.309445, 13.962703], [7.794445, 2.309445, 18.722825], [5.867238, 3.379167, 17.558744], [5.867238, 3.379167, 15.126784], [7.794445, 2.309445, 13.962703], [5.343677, 18.355281, 18.722825], [0.31, 0.17, 17.558744], [0.31, 0.17, 15.126784], [5.343677, 18.355281, 13.962703], [9.123297, 18.355281, 18.722825], [4.08962, 0.17, 17.558744], [4.08962, 0.17, 15.126784], [9.123297, 18.355281, 13.962703]]}, "relaxed": {"symbols": ["Te", "Te", "O", "O", "O", "O", "O", "O", "Te", "Te", "O", "O", "Te", "Te", "O", "O", "O", "O", "O", "O", "Te", "Te", "O", "O", "Te", "Te", "O", "O", "O", "O", "O", "O", "Te", "Te", "O", "O", "Te", "Te", "O", "O", "O", "O", "O", "O", "Te", "Te", "O", "O", "Te", "Te", "O", "O", "O", "O", "O", "O", "Te", "Te", "O", "O", "Se", "Ga", "Ga", "Se", "Se", "Ga", "Ga", "Se", "Se", "Ga", "Ga", "Se", "Se", "Ga", "Ga", "Se", "Se", "Ga", "Ga", "Se", "Se", "Ga", "Ga", "Se", "Se", "Ga", "Ga", "Se", "Se", "Ga", "Ga", "Se", "Se", "Ga", "Ga", "Se", "Se", "Ga", "Ga", "Se", "Se", "Ga", "Ga", "Se", "Se", "Ga", "Ga", "Se"], "cell": [[7.559239, 0.0, 0.0], [3.10647, 19.255003, 0.0], [0.0, 0.0, 25.934818]], "positions": [[6.866036, 8.276823, 10.428925], [7.444055, 14.823701, 7.574663], [7.093686, 8.884761, 8.646896], [6.313117, 10.125909, 10.988469], [7.219138, 14.216263, 9.359044], [4.739985, 12.464969, 10.983095], [2.006163, 10.651135, 7.001692], [7.995379, 12.977411, 7.022036], [6.585761, 11.936008, 10.450232], [7.723767, 11.169288, 7.556987], [8.339442, 11.381247, 9.3403], [5.972307, 11.721665, 8.666429], [3.214868, 4.427299, 10.423166], [3.800249, 10.97308, 7.571544], [3.444786, 5.029666, 8.639259], [2.680835, 6.281202, 10.967388], [3.574209, 10.365045, 9.353003], [8.663584, 8.600816, 10.989235], [5.922794, 6.799141, 7.0], [4.351786, 9.127845, 7.016197], [2.948979, 8.09028, 10.431767], [4.080388, 7.317225, 7.546036], [4.697461, 7.527022, 9.328612], [2.326986, 7.868177, 8.651298], [7.134163, 0.574771, 10.423804], [7.714255, 7.122102, 7.578881], [7.365824, 1.183597, 8.641793], [6.569447, 2.420998, 10.968405], [7.485525, 6.514181, 9.362408], [5.009199, 4.745625, 10.989232], [2.274456, 2.947624, 7.003023], [8.266546, 5.277375, 7.023127], [6.854675, 4.23195, 10.446477], [7.991918, 3.467595, 7.555077], [1.048558, 3.67838, 9.339413], [6.241414, 4.022519, 8.662204], [6.599405, 15.975185, 10.4231], [4.066314, 3.269374, 7.578514], [6.827469, 16.581873, 8.638644], [6.051942, 17.822401, 10.965889], [3.83662, 2.662664, 9.36174], [1.369174, 0.896517, 11.004076], [9.296612, 18.353165, 7.001494], [4.620276, 1.423969, 7.023553], [3.215515, 0.382153, 10.446491], [7.454977, 18.869502, 7.555696], [8.071807, 19.082039, 9.338473], [2.595998, 0.1712, 8.664147], [2.946235, 12.130365, 10.417308], [3.530783, 18.674464, 7.575082], [3.177373, 12.736403, 8.634119], [2.393412, 13.974575, 10.978617], [3.301956, 18.069178, 9.358179], [8.392962, 16.307502, 10.994729], [5.650749, 14.501252, 7.002667], [4.080376, 16.829473, 7.020716], [2.675532, 15.786145, 10.447187], [3.806913, 15.018781, 7.554291], [4.42563, 15.22962, 9.336354], [9.617458, 15.57119, 8.664032], [7.33624, 15.155346, 18.925864], [5.428842, 16.217506, 17.763303], [5.428689, 16.219932, 15.333964], [7.327922, 15.146634, 14.164097], [3.553493, 15.154381, 18.922337], [9.206876, 16.218594, 17.757109], [9.205942, 16.218746, 15.318456], [3.560923, 15.155387, 14.160829], [5.558583, 11.946353, 18.924108], [3.654159, 13.004636, 17.758544], [3.657123, 13.002041, 15.324649], [5.567211, 11.935796, 14.175613], [9.341435, 11.943712, 18.927732], [7.438317, 13.005397, 17.765949], [7.431965, 13.001745, 15.339036], [9.335047, 11.941929, 14.160866], [3.776451, 8.734423, 18.934818], [1.873307, 9.791116, 17.765261], [1.871204, 9.790809, 15.330995], [3.779684, 8.737181, 14.160784], [7.557934, 8.737664, 18.933814], [5.649363, 9.79065, 17.768485], [5.65816, 9.788773, 15.340399], [7.551365, 8.731595, 14.173571], [5.780436, 5.526102, 18.924885], [3.874576, 6.589071, 17.760974], [3.87109, 6.583274, 15.326101], [5.788101, 5.531587, 14.167697], [2.003868, 5.525586, 18.928604], [7.656848, 6.588771, 17.767829], [7.652617, 6.586106, 15.342976], [1.992654, 5.517507, 14.1714], [4.00823, 2.316049, 18.933582], [2.104591, 3.374289, 17.766108], [2.10114, 3.370626, 15.338916], [4.005507, 2.319543, 14.153088], [7.784207, 2.319311, 18.928824], [5.878948, 3.375431, 17.758706], [5.885269, 3.374299, 15.325236], [7.791849, 2.316873, 14.167265], [5.331617, 18.364147, 18.930484], [0.315769, 0.167461, 17.767894], [0.318829, 0.167319, 15.337963], [5.324517, 18.367461, 14.169787], [9.110319, 18.360603, 18.934061], [4.101219, 0.167531, 17.766068], [4.097234, 0.167914, 15.330836], [9.110444, 18.367968, 14.149479]]}}, "notes_on_the_results": {"warnings": ["One barrier is too near zero for this method to settle the type of alignment."]}, "run_times": ["r²SCAN+rVV10 relaxation of a free sheet in VASP, on 6×6 k-points (12 atoms): 1,991 s on 16 vCPUs (AMD EPYC).", "r²SCAN and HSE06 bands of a free sheet in VASP, on 10×8 k-points (12 atoms): 600 s on 60 vCPUs (AMD EPYC).", "r²SCAN bands of a free sheet with spin–orbit coupling in VASP, on 10×8 k-points (12 atoms): 339 s on 60 vCPUs (AMD EPYC).", "r²SCAN+rVV10 relaxation of a free sheet in VASP, on 9×9 k-points (4 atoms): 320 s on 16 vCPUs (AMD EPYC).", "r²SCAN and HSE06 bands of a free sheet in VASP, on 12×12 k-points (4 atoms): 232 s on 16 vCPUs (AMD EPYC).", "r²SCAN bands of a free sheet with spin–orbit coupling in VASP, on 24×24 k-points (4 atoms): 278 s on 16 vCPUs (AMD EPYC).", "r²SCAN+rVV10 search for the stack's spacing in VASP, on 3×2 k-points (108 atoms): 2,084 s on 60 vCPUs (Intel Xeon).", "r²SCAN+rVV10 relaxation of the stack in VASP, on 3×2 k-points (108 atoms): 5,498 s on 60 vCPUs (AMD EPYC).", "r²SCAN+rVV10 energy and dipole of the stack in VASP, on 3×2 k-points (108 atoms): 1,131 s on 60 vCPUs (Intel Xeon).", "r²SCAN+rVV10 energy and dipole of the stack's lower sheet in VASP, on 3×2 k-points (60 atoms): 650 s on 60 vCPUs (AMD EPYC).", "r²SCAN+rVV10 energy and dipole of the stack's upper sheet in VASP, on 3×2 k-points (48 atoms): 635 s on 60 vCPUs (AMD EPYC)."]}